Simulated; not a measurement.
{"formula": "SrAgGa2Sn", "space_group": "Imm2", "property": "plasma frequency and Fermi velocity", "method": {"name": "r²SCAN", "program": "The DFT code and BoltzTraP2 26.3.1", "known_error": "In our tests on 28 metals, its plasma frequencies missed the measured ones by 13% in the median and were mostly too high, most of all in the magnets Fe and FeSn, at 1.7 and 2.6 times the measured."}, "notes": ["BoltzTraP2 interpolated the bands from 787 irreducible k-points. The sums over the Fermi surface are at 300 K, without spin–orbit coupling. The plasma frequency is Drude's, unscreened. All electrons are taken to have one mean free path λ, which isn't calculated. Correlations that make electrons heavier are left out."], "values": {"plasma_frequency_eV": 4.33, "rms_fermi_velocity_1e5_m_per_s": 8.45, "resistivity_times_mean_free_path_1e-16_ohm_m2": 22.8, "lowest_plasma_frequency_eV": 3.44, "highest_plasma_frequency_eV": 4.84, "resistivity_times_mean_free_path_along_best_axis_1e-16_ohm_m2": 19.3, "resistivity_times_mean_free_path_along_worst_axis_1e-16_ohm_m2": 32.4}, "structure": {"cell": {"a": 4.488, "b": 4.546, "c": 11.443}, "sites": [["Sr", "2a", 0, 0, 0], ["Ag", "2b", 0, 0.5, 0.2356], ["Ga", "2a", 0, 0, 0.615], ["Ga", "2b", 0, 0.5, 0.7321], ["Sn", "2a", 0, 0, 0.3788]], "relaxed_in": "r²SCAN", "starting_structure": "a calculated one from the Alexandria database"}, "ground_state": {"method": "r²SCAN", "program": "dft", "energy_above_hull_meV_per_atom": 29, "magnetic_order": "none"}, "notes_on_the_results": {"notes": ["The plasma frequency is 4.84 eV along a, 4.60 along b and 3.44 along c, with a root mean square of 4.33. On their own k-mesh, these sums have 0.23 states per eV and atom at the Fermi level.", "The resistivity times λ is 19.3 × 10⁻¹⁶ Ω m² along a, 20.6 along b and 32.4 along c, with a harmonic mean of 22.8."]}, "run_times": {"this_property": ["r²SCAN single point with band energies, 4 runs (5 atoms, 432 k-points): from 24 s (bands at 132 k-points) to 45 s (bands at 320 k-points) on 4 vCPUs (AMD EPYC), summing to 2.5 min.", "r²SCAN single point with band energies (5 atoms, 432 k-points, bands at 787 k-points): 15 s on 16 vCPUs (Intel Xeon).", "BoltzTraP2, band interpolation and Boltzmann transport, 3 runs (5 atoms): from 6 s (3 bands, 306 irreducible k-points) to 10 s (3 bands, 787 irreducible k-points) on 4 vCPUs (AMD EPYC), summing to 24 s.", "Together these used 16 vCPU-minutes."]}}